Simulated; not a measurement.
{"formula": "CsTaPS6", "space_group": "P2_1/c", "property": "electric field gradients and quadrupole couplings", "method": {"name": "r²SCAN+rVV10", "program": "dft", "known_error": "In our tests on 74 crystals, 83 quadrupole couplings of various elements lay typically 10% from the measured ones, and within 25% four times in five, though small ones can be far off."}, "notes": ["The gradients are for atoms at rest. Vzz is the tensor's principal value of largest size. A coupling is the size of eQVzz/h, for the isotope's tabulated quadrupole moment Q (Stone, IAEA, INDC(NDS)-0833, 2021). A site's number counts its element's sites in the structure's order.", "Spin–orbit coupling is left out, which can move the gradients at and beside Ta. In our tests it moved some heavy elements' by next to nothing, and Bi's in Bi₂Se₃ by over half.", "The remaining notes are on the crystal's structure and ground state.", "The gap in r²SCAN+rVV10 is typically 20 to 30% too narrow, by our tests."], "caution": "Some of these results are doubtful; see the notes after them.", "values": {"sites": {"Cs1": {"Vzz_1e21_V_per_m2": 7.8, "asymmetry": 0.64, "isotope": "133Cs", "quadrupole_coupling_size_MHz": 0.647, "highest_NQR_line_MHz": 0.133}, "Cs2": {"Vzz_1e21_V_per_m2": 3.94, "asymmetry": 0.87, "isotope": "133Cs", "quadrupole_coupling_size_MHz": 0.326, "highest_NQR_line_MHz": 0.064}, "Ta1": {"Vzz_1e21_V_per_m2": -10.9, "asymmetry": 0.34, "isotope": "181Ta", "quadrupole_coupling_size_MHz": 836, "highest_NQR_line_MHz": 177}, "Ta2": {"Vzz_1e21_V_per_m2": -13.3, "asymmetry": 0.34, "isotope": "181Ta", "quadrupole_coupling_size_MHz": 1022, "highest_NQR_line_MHz": 217}, "P1": {"Vzz_1e21_V_per_m2": -2.52, "asymmetry": 0.24}, "P2": {"Vzz_1e21_V_per_m2": 0.76, "asymmetry": 0.97}, "S1": {"Vzz_1e21_V_per_m2": -6.83, "asymmetry": 0.34, "Vzz_axis": "towards a neighbouring Ta", "isotope": "33S", "quadrupole_coupling_size_MHz": 11.5, "highest_NQR_line_MHz": 5.84}, "S2": {"Vzz_1e21_V_per_m2": 16.9, "asymmetry": 0.67, "Vzz_axis": "towards a neighbouring P", "isotope": "33S", "quadrupole_coupling_size_MHz": 28.3, "highest_NQR_line_MHz": 15.2}, "S3": {"Vzz_1e21_V_per_m2": 16.2, "asymmetry": 0.52, "Vzz_axis": "at 12° to its shortest bond (to P)", "isotope": "33S", "quadrupole_coupling_size_MHz": 27.2, "highest_NQR_line_MHz": 14.2}, "S4": {"Vzz_1e21_V_per_m2": 17.8, "asymmetry": 0.13, "Vzz_axis": "towards a neighbouring P", "isotope": "33S", "quadrupole_coupling_size_MHz": 29.9, "highest_NQR_line_MHz": 15.0}, "S5": {"Vzz_1e21_V_per_m2": 21.7, "asymmetry": 0.18, "Vzz_axis": "towards a neighbouring S", "isotope": "33S", "quadrupole_coupling_size_MHz": 36.5, "highest_NQR_line_MHz": 18.3}, "S6": {"Vzz_1e21_V_per_m2": 16.8, "asymmetry": 0.72, "Vzz_axis": "towards a neighbouring P", "isotope": "33S", "quadrupole_coupling_size_MHz": 28.1, "highest_NQR_line_MHz": 15.2}, "S7": {"Vzz_1e21_V_per_m2": 4.65, "asymmetry": 0.99, "isotope": "33S", "quadrupole_coupling_size_MHz": 7.81, "highest_NQR_line_MHz": 4.5}, "S8": {"Vzz_1e21_V_per_m2": 14.1, "asymmetry": 0.29, "Vzz_axis": "towards a neighbouring S", "isotope": "33S", "quadrupole_coupling_size_MHz": 23.7, "highest_NQR_line_MHz": 12.0}, "S9": {"Vzz_1e21_V_per_m2": 14.7, "asymmetry": 0.48, "Vzz_axis": "at 15° to its shortest bond (to P)", "isotope": "33S", "quadrupole_coupling_size_MHz": 24.7, "highest_NQR_line_MHz": 12.8}, "S10": {"Vzz_1e21_V_per_m2": 16.5, "asymmetry": 0.57, "Vzz_axis": "towards a neighbouring P", "isotope": "33S", "quadrupole_coupling_size_MHz": 27.6, "highest_NQR_line_MHz": 14.5}, "S11": {"Vzz_1e21_V_per_m2": 15.7, "asymmetry": 0.69, "Vzz_axis": "towards a neighbouring P", "isotope": "33S", "quadrupole_coupling_size_MHz": 26.4, "highest_NQR_line_MHz": 14.2}, "S12": {"Vzz_1e21_V_per_m2": 16.4, "asymmetry": 0.43, "Vzz_axis": "towards a neighbouring P", "isotope": "33S", "quadrupole_coupling_size_MHz": 27.5, "highest_NQR_line_MHz": 14.2}}}, "structure": {"cell": {"a": 8.804, "b": 12.421, "c": 17.436, "beta": 99.22}, "sites": [["Cs", "4e", 0.1627, 0.0657, 0.1809], ["Cs", "4e", 0.3064, 0.1175, 0.7814], ["Ta", "4e", 0.161, 0.6818, 0.1372], ["Ta", "4e", 0.4085, 0.7395, 0.0087], ["P", "4e", 0.2196, 0.2437, 0.9932], ["P", "4e", 0.295, 0.7363, 0.3221], ["S", "4e", 0.0158, 0.5445, 0.1574], ["S", "4e", 0.0419, 0.1772, 0.9156], ["S", "4e", 0.1048, 0.705, 0.7506], ["S", "4e", 0.1439, 0.1906, 0.5835], ["S", "4e", 0.1549, 0.6327, 0.997], ["S", "4e", 0.2463, 0.6368, 0.4075], ["S", "4e", 0.3377, 0.6517, 0.6007], ["S", "4e", 0.3415, 0.5696, 0.0709], ["S", "4e", 0.3464, 0.1509, 0.4358], ["S", "4e", 0.3865, 0.1277, 0.0211], ["S", "4e", 0.3971, 0.6538, 0.2413], ["S", "4e", 0.4279, 0.645, 0.8763]], "relaxed_in": "r²SCAN+rVV10", "starting_structure": "a measured one from the Crystallography Open Database"}, "ground_state": {"method": "r²SCAN+rVV10", "program": "dft", "energy_above_hull_meV_per_atom": 0, "magnetic_order": "none"}, "notes_on_the_results": {"notes": ["By Löwdin's projections, S2's p orbital along the axis of Vzz holds 1.19 electrons, and the two across it 1.68 each on average; S4's p orbital along the axis of Vzz holds 1.17 electrons, and the two across it 1.69 each on average; S5's p orbital along the axis of Vzz holds 1.03 electrons, and the two across it 1.54 each on average. These counts move charge from anions to cations, so they compare only between sites with like neighbours, and to about 0.03 electron. In our tests such counts followed large changes of a gradient, but not always those of about 10%.", "Where the asymmetry is near 1, Vzz's sign and axis say little."]}, "run_times": {"this_property": ["r²SCAN+rVV10 single point with electric field gradients (72 atoms, 24 k-points): 43 s on 16 vCPUs (AMD EPYC).", "r²SCAN+rVV10 single point (72 atoms, 24 k-points): 2.9 min on 16 vCPUs (Intel Xeon).", "Together these used 58 vCPU-minutes."]}}